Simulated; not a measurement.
{"formula": "Sc5HfIn3", "space_group": "P6_3/mcm", "property": "a calculation that gave no result", "of": {"calculation": "magnetocrystalline anisotropy", "settings": {"functional": "r2SCAN", "self-consistent": false}}, "method": {"name": "magnetocrystalline anisotropy, for the crystal as relaxed in r²SCAN", "program": "dft"}, "notes": ["The remaining notes are on the crystal's structure and ground state.", "r²SCAN can give a metal moments that are too large, or that the real one lacks, and can choose the wrong order."], "caution": "The crystal's structure or ground state is in some doubt; see the notes after the results.", "structure": {"cell": {"a": 8.705, "c": 6.231}, "sites": [["Sc", "4d", "1/3", "2/3", 0], ["Sc", "6g", 0.3229, 0, 0.25], ["Hf", "2b", 0, 0, 0], ["In", "6g", 0.6597, 0, 0.25]], "relaxed_in": "r²SCAN", "starting_structure": "a calculated one from the Alexandria database"}, "ground_state": {"method": "r²SCAN", "program": "dft", "energy_above_hull_meV_per_atom": 17, "magnetic_order": "ferrimagnetic", "kind_of_order_is_decided_in_this_method": false}, "notes_on_the_results": {"notes": ["The anisotropy is not settled, since the spins' response to spin–orbit coupling could not be solved.", "The remaining notes are on the crystal's structure and ground state.", "The magnetic order is undecided, since the lowest states are too close to rank with confidence."]}, "run_times": {"this_calculation": ["r²SCAN single point with force-theorem magnetic anisotropy, stopped by an error (18 atoms, 96 k-points, spin-polarised): 43 s on 16 vCPUs (AMD EPYC)."]}}